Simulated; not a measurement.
{"step": "MoO(PhMe)* → MoO* + PhMe*", "abbreviations": {"PhMe": "toluene, C7H8"}, "face": "Mo(110)", "about": "Part of a network of reactions for the thermal atomic layer deposition of Mo on itself. The slab was cut from the crystal at rev-vdW-DF2's lattice (a = 3.149 Å), and is 6.7 Å thick, with its lowest 50% of atoms held. In rev-vdW-DF2's tests of this slab with Cl, CO and an adatom, a finer k-mesh than the energies' moved an energy of adsorption by up to 0.03 eV (1.5%), a wider cell (where the site was the same) by 0.02 eV (0.8%), and more held layers by 0.02 eV (0.9%), where the percentages are of those energies' mean size. ", "method": "Plane-wave PAW DFT in our DFT code. rev-vdW-DF2 made the structures and vibrations, from starts that learned potentials proposed, and r²SCAN+rVV10, optB88-vdW and RPBE are single points on those structures. optB88-vdW is close kin to rev-vdW-DF2, so their agreement shows little, and RPBE has no dispersion, so it binds large fragments too weakly. A star marks what is adsorbed. Each fragment is alone in its cell on a clean face, where a film that grows is crowded and rough. Energies are electronic, with no zero-point energy unless they say so. The slab is Mo64, with its lowest 32 atoms held, in a cell of 1.12 nm² by 25 Å, with a dipole correction. Its k-mesh is 2×2 shifted for structures and 3×3 for energies, which are extrapolated from a Gaussian smearing of 0.2 eV. Each energy had a search for lower electronic states. rev-vdW-DF2's also tested for a magnet, and the other methods have spin only where it found one. Wavenumbers are with the slab held still, so by the reduced mass the stretch of a bond to one of its atoms is too low, by up to about half where that atom is much the lighter. Reactants and products are each at their lowest found, and apart, from runs that aren't among those timed here. Atoms count as bonded within 1.22 times the sum of their covalent radii plus 0.1 Å, and hollows of different stacking aren't told apart.", "search": "The learned potential PET-MAD began 64 scans, and refined the lowest, which it also tried at 24 other places. Another learned potential climbed from 32 copies of the lowest tops. DFT tried 2 of the lowest paths, and a lower one may exist. Moves between sites and conformers are taken to be faster than the step. One calculator jumped between all these structures, which is the likely cause of any warning on its trajectory's energy.", "known_errors": ["Against 15 barriers of small molecules on Ru, Rh, Ir and NiAl, derived from measurements (three are those of functionals that match molecular beams, one of them RPBE), the mean absolute error was 0.41 eV (46% of the mean size) in rev-vdW-DF2, 0.50 (55%) in r²SCAN+rVV10, 0.35 (39%) in optB88-vdW and 0.16 (18%) in RPBE. On average rev-vdW-DF2 put the 7 from the gas 0.56 eV (77%) too low, the 5 splittings on the surface 0.29 eV (31%) too low and the 3 recombinations 0.28 eV (22%) too high. In rev-vdW-DF2, 29 differences between them of over 0.2 eV (0.87 on average) were 58% off, and 86% had the right sign. So rev-vdW-DF2 missed our pass mark (0.2 eV and 25%, with differences under 50% off and 85% right in sign). RPBE met it. Trends between faces are barely tested. No measured case had a halogen, a precursor or a large ligand, or was on Mo or a silicide.", "In all 26 whole reactions that were checked against tabulated enthalpies (of metal halides, carbonyls and RuO₄), all four methods put the way from the gaseous precursor to the film too far uphill, by a mean 1.6 to 1.9 eV a molecule (47% to 57% of the mean size). Their spread doesn't show this error, and how it's shared among the steps is unknown.", "A random 162 steps were searched again on PET-MAD alone, about three times as hard and from another seed. In rev-vdW-DF2 its top was over 0.1 eV lower (about 14% of a typical barrier) in 24, and that much higher in 11. Only 10 of the lower ones were converged saddles that lead to the products, and those were at most 0.5 eV lower.", "As a test of the program alone, VASP made r²SCAN+rVV10 single points on the same structures for 1099 steps of smaller fragments without spin. Its barriers differed from our DFT code's by a mean 0.004 eV (0.6% of their mean size), and by at most 0.03."], "outcome": "The top is a saddle that was converged on DFT's forces, with a negative curvature along its mode. DFT relaxations from its two sides gave the structures before and after it. Those could stop at 0.05 eV/Å, so either may be a shelf and no true minimum.", "top_above_the_reactants_eV": {"r²SCAN+rVV10": 0.98, "optB88-vdW": 0.82, "RPBE": 0.82}, "reaction_energy_eV": {"rev-vdW-DF2": 0.31, "r²SCAN+rVV10": 0.33, "optB88-vdW": 0.24, "RPBE": 0.16, "range": "0.17 eV, 65% of their mean size (0.09 eV without RPBE)", "signs": "agree"}, "rates": {"about": "By transition-state theory, at kT/h over the highest in free energy of the top and the two sides, with no tunnelling, diffusion or count of equivalent paths. Where two fragments meet, a constant is per site, and is to be multiplied by both coverages. The adsorbate's atoms vibrate harmonically on a rigid slab, with imaginary modes and those under 50 cm⁻¹ raised to that, which understates the entropy of what is loosely bound.", "°C": [200, 300, 400], "forward": {"rev-vdW-DF2_zero_point_change_to_the_top_eV": 0.0, "rev-vdW-DF2_prefactor_over_the_top_at_300_°C_per_s": "6.2e+12", "log10_rate_constant_per_s": {"rev-vdW-DF2": [3.3, 5.0, 6.2], "r²SCAN+rVV10": [2.3, 4.1, 5.4], "optB88-vdW": [4.0, 5.6, 6.7], "RPBE": [4.0, 5.6, 6.7], "range": [1.7, 1.5, 1.3], "range_without_RPBE": [1.7, 1.5, 1.3]}}, "backward": {"rev-vdW-DF2_zero_point_change_to_the_top_eV": -0.02, "rev-vdW-DF2_prefactor_over_the_top_at_300_°C_per_s": "2.1e+12", "log10_rate_constant_per_s": {"rev-vdW-DF2": [6.4, 7.4, 8.1], "r²SCAN+rVV10": [5.6, 6.7, 7.6], "optB88-vdW": [6.4, 7.4, 8.2], "RPBE": [5.5, 6.7, 7.5], "range": [0.9, 0.7, 0.7], "range_without_RPBE": [0.8, 0.7, 0.6]}}}, "in_rev-vdW-DF2": {"apart": {"MoO(PhMe)*": "Mo to 4 Mo; C to 1 Mo (×3); C to 2 Mo (×2); C to 3 Mo; O to 3 Mo", "MoO*": "Mo to 4 Mo; O to 3 Mo", "PhMe*": "C to 1 Mo (×3); C to 2 Mo (×2); C to 3 Mo"}, "along_the_path": {"before": {"eV_against_the_top_on_the_structures_mesh": -0.19, "parting_Mo1–C11_Å": 2.43, "bonded": "Mo to 4 Mo; C to 1 Mo (×2); C to 2 Mo (×4); O to 3 Mo"}, "top": {"eV_against_the_top_on_the_structures_mesh": 0.0, "parting_Mo1–C11_Å": 2.71, "bonded": "Mo to 4 Mo; C to 1 Mo (×2); C to 2 Mo (×4); O to 2 Mo"}, "after": {"eV_against_the_top_on_the_structures_mesh": -0.3, "parting_Mo1–C11_Å": 4.09, "bonded": "Mo to 4 Mo; C to 1 Mo (×2); C to 2 Mo (×4); O to 3 Mo"}}, "at_the_top": {"bonds_to_the_slab_Å": {"Mo1–Mo(s)": [2.34, 2.46, 3.01, 3.16], "C6–Mo(s)": [2.25], "C7–Mo(s)": [2.52, 2.55], "C9–Mo(s)": [2.4, 2.61], "C11–Mo(s)": [2.18], "C13–Mo(s)": [2.44, 2.56], "C15–Mo(s)": [2.41, 2.62], "O17–Mo(s)": [2.05, 2.15]}, "own_bonds_Å": {"C2–C6": 1.51, "C6–C7": 1.44, "C7–C9": 1.46, "C9–C11": 1.46, "C11–C13": 1.47, "C6–C15": 1.45, "C13–C15": 1.46, "Mo1–O17": 2.01}, "bader_charge_e": -1.73, "bader_charges_e": {"Mo1": 0.45, "C2": 0.04, "C6": -0.14, "C7": -0.2, "C9": -0.21, "C11": -0.26, "C13": -0.22, "C15": -0.22, "O17": -1.1}, "work_function_eV": {"clean": 4.84, "with_it": 3.91}, "d_band_centre_of_the_bonded_atoms_when_clean_eV": -0.21, "largest_move_of_a_slab_atom_Å": 0.21, "wavenumbers_cm-1": "34 82 110 125 155 183 215 221 237 244 259 299 328 372 392 448 478 491 543 586 703 731 753 783 813 824 885 912 950 991 1005 1073 1086 1145 1233 1271 1281 1335 1348 1354 1400 1415 1427 2652 2893 2955 2985 2999 3011 3044 3045", "structure_Å": "Mo1 0.00 0.00 1.83; C2 5.20 4.36 3.21; H3 6.27 4.22 2.99; H4 4.96 5.42 3.02; H5 5.05 4.15 4.29; C6 4.34 3.44 2.37; C7 2.94 3.73 2.21; H8 2.59 4.70 2.58; C9 1.97 2.65 2.16; H10 0.94 2.89 2.47; C11 2.36 1.25 2.30; H12 1.81 0.60 3.05; C13 3.79 0.96 2.17; H14 4.13 0.00 2.56; C15 4.75 2.06 2.20; H16 5.76 1.83 2.56; O17 -2.00 -0.14 1.66; Mo(s) 2.45 1.07 0.14; Mo(s) -1.98 -1.51 0.13; Mo(s) -0.21 1.26 -0.13; Mo(s) 0.74 -1.53 0.05; Mo(s) 4.37 3.64 0.14; Mo(s) 1.62 3.71 0.04; Mo(s) 5.27 1.03 0.08; Mo(s) -2.93 1.07 0.14"}}, "doubts": ["Some of these results are doubtful; see the notes after them."], "notes_on_the_results": {"doubts": ["MoO(PhMe)* has a ring that lies on the slab, and holds its Mo by only one carbon, so it's well on the way to splitting.", "On a rigid slab the saddle has no imaginary mode, so its lowest one is left out of the rates."]}, "run_times": ["a search for a fragment's poses with the learned potential PET-MAD (81 atoms): 932 s on 16 vCPUs (AMD EPYC).", "a search for a step's saddles with the learned potential PET-MAD (81 atoms): 2,627 s on 16 vCPUs (AMD EPYC).", "rev-vdW-DF2 search for a saddle and its ends in our DFT code, with the learned potential PET-MAD choosing the steps (81 atoms): 952 s on 16 vCPUs (AMD EPYC).", "rev-vdW-DF2 relaxation of a slab in our DFT code (64 atoms): 29 s on 16 vCPUs (AMD EPYC).", "rev-vdW-DF2 single point on a slab in our DFT code, with a search for lower electronic states, 3 runs (64 to 81 atoms): 20 to 408 s each on 16 vCPUs (AMD EPYC).", "r²SCAN+rVV10 single point on a slab in our DFT code, with a search for lower electronic states, 2 runs (64 to 81 atoms): 166 to 170 s each on 16 vCPUs (AMD EPYC).", "optB88-vdW single point on a slab in our DFT code, with a search for lower electronic states, 2 runs (64 to 81 atoms): 41 to 130 s each on 16 vCPUs (AMD EPYC, Intel Xeon).", "RPBE single point on a slab in our DFT code, with a search for lower electronic states, 2 runs (64 to 81 atoms): 45 to 169 s each on 16 vCPUs (AMD EPYC, Intel Xeon).", "searches for saddles and their ends with a learned potential, and not DFT (81 atoms): 6 s on one shared H100.", "rev-vdW-DF2 force constants of an adsorbate by finite differences in our DFT code, 3 runs (81 atoms): 661 to 1,394 s each on 16 vCPUs (AMD EPYC, Intel Xeon)."]}